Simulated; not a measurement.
{"formula": "WB", "space_group": "Cmcm", "property": "dilute substitutional solute", "of": {"solute": "Ir"}, "method": {"name": "r²SCAN supercell, relaxed in a fixed cell and corrected for its strain", "program": "dft", "known_error": "In pure non-magnetic metals, plain r²SCAN missed 22 measured heats of solution by 0.13 eV on average and up to 0.5, 32 changes of volume by 0.6 Å³ and up to 3.8, with transition metals' the worst, and 18 bindings with a vacancy by 0.07 eV and up to 0.2, and all three heats at saturation were 0.3 to 0.7 eV too high; no compound was checked."}, "notes": ["One atom of Ir took the place of one of W or B in a supercell of 72 atoms that repeats every 9.5 Å, and the atoms were relaxed in the fixed cell. Each of two unlike sites was calculated.", "The values leave out spin–orbit coupling.", "The remaining notes are on the crystal's structure and ground state.", "A real form can lie above another if it is made at high pressure or temperature. DFT can also misrank two forms, as r²SCAN puts rutile above anatase, and hcp Co above bcc."], "structure": {"cell": {"a": 3.161, "b": 8.456, "c": 3.096}, "sites": [["W", "4c", 0, 0.1446, 0.25], ["B", "4c", 0, 0.4387, 0.25]], "relaxed_in": "r²SCAN", "starting_structure": "a calculated one from the Materials Project"}, "values": {"replaces": "W", "heat_of_solution_from_its_element_eV": 1.01, "chemical_potential_of_the_replaced_atom_for_that_heat_from_its_element_eV": -0.35, "heat_of_solution_at_saturation_eV": 1.41, "change_of_volume_Å3_per_solute_atom": 0.3}, "ground_state": {"method": "r²SCAN", "program": "dft", "energy_above_hull_meV_per_atom": 15, "magnetic_order": "none"}, "notes_on_the_results": {"notes": ["Its heat of solution on W is 1.01 eV, counted from fcc Ir (space group Fm-3m). That is for the growth of the host that favours the solute most, with a chemical potential, counted from the element at 0 K, of −0.35 eV for W, in equilibrium with solid WB₂ from our own calculations. The heat would be 2.88 eV on B, in the growth that favours each. So those differences needn't be site preferences. The Ir prefers the site of W to that of B by 2.16 eV where the host is grown poorest in W, and the site of W to that of B by 1.59 eV where it is poorest in B. At saturation the heat on W is 1.41 eV, with chemical potentials, counted from the elements at 0 K, of −0.40 eV for Ir and −0.35 eV for W, in equilibrium with solid W₂Ir₃B₅ from the Materials Project. The higher the heat at saturation, the less dissolves.", "With the Ir on W, relaxing moves the nearest atoms: 7 B by 0.02 Å outwards on average. The Ir ends 0.19 Å off the site, and as nearest neighbours has 7 B at 2.23 to 2.67 Å. By the cell's stress and the host's bulk modulus, each atom of Ir would swell the crystal by 0.3 Å³, or 3% of a mean atom's volume. The Ir has next to no moment.", "On B the Ir would change the volume by +14.7 Å³, and has 2 B at 2.04 Å.", "No site between the atoms was calculated. Each cell was relaxed again after the Ir had been pushed 0.3 Å off its place, so that no symmetry could hold it. That gained no more than 0.02 eV. A lower form may still have been missed. Zero-point motion and the entropy of vibrations are left out.", "The remaining notes are on the crystal's structure and ground state.", "The crystal lies 15 meV per atom above another structure of this formula, a measured one (COD 9008954) in space group I4_1/amd."]}, "run_times": {"this_property": ["Choice of a supercell: 4 s on 16 vCPUs (AMD EPYC).", "r²SCAN single point, 3 runs (4 atoms, 3,780 k-points): 32 to 61 s each on 4 vCPUs (Intel Xeon), summing to 2.2 min.", "r²SCAN single point, 4 runs (72 atoms): from 80 s (3×3×3 k-mesh, spin-polarised) to 4.0 min (210 k-points) on 16 vCPUs (AMD EPYC), summing to 10 min.", "r²SCAN relaxation in a fixed cell, 6 runs (72 atoms, 3×3×3 k-mesh): from 46 s (4 steps) to 1.7 min (7 steps) on 16 vCPUs (AMD EPYC), summing to 7.2 min.", "Together these used 4.9 vCPU-hours.", "Its runs, timed or not, include those on the perfect crystal, but not any shared ones behind its elements' energies and its competing phases."]}}